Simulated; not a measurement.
{"formula": "Ca2RhRuO6", "space_group": "P2_1/c", "property": "Mössbauer parameters", "of": {"nucleus": "99Ru"}, "method": {"name": "r²SCAN", "program": "dft", "known_error": "In our tests its isomer shifts missed 11 measured ones by 0.06 mm/s on average, of a range of 1.9."}, "notes": ["The parameters are for atoms at rest. Velocities are for the γ ray of 89.4 keV. The coupling is eQVzz, for the excited level's tabulated quadrupole moment Q of +231 mb (Stone, IAEA, INDC(NDS)-0833, 2021).", "The hyperfine field rests on the calculated magnetic order, leaves out its orbital and dipolar parts, which can be as large, and isn't given as a value. In our tests on two oxides, with parallel spins, it was 0.9 and 2.9 times the measured one.", "The isomer shift is against Ru metal, from the density at the nucleus by a straight line that is fitted to the measured shifts of 11 sites. Four of those are complex ions, which we calculated in salts of our own choice. We haven't compared this nucleus's calculated couplings with measured ones.", "The gradients are those of the magnetic state, whose order, uneven filling of the orbitals or slight distortion can give a site a gradient or an asymmetry that the structure's symmetry forbids.", "The gradient at Ru depends on how its open d shell is filled, which spin–orbit coupling, left out here, can change. In our tests on four salts of Fe with nearly degenerate d orbitals, the splittings were mostly 1.6 to 3 times too large.", "The remaining notes are on the crystal's structure and ground state.", "r²SCAN can choose the wrong magnetic order, or give one to a crystal that really has none."], "caution": "The crystal's structure or ground state is in some doubt; see the notes after the results.", "structure": {"cell": {"a": 5.335, "b": 5.548, "c": 9.29, "beta": 124.59}, "sites": [["Ca", "4e", 0.2317, 0.0624, 0.7487], ["Rh", "2a", 0, 0, 0], ["Ru", "2d", 0.5, 0, 0.5], ["O", "4e", 0.151, 0.1944, 0.4515], ["O", "4e", 0.2571, 0.706, 0.448], ["O", "4e", 0.354, 0.0282, 0.2541]], "relaxed_in": "r²SCAN", "starting_structure": "a guess, made by putting other elements into another crystal's structure, and relaxing or resizing it with learned potentials"}, "values": {"sites": {"Ru": {"isomer_shift_mm_per_s": -0.07, "quadrupole_coupling_mm_per_s": -0.16, "Vzz_1e21_V_per_m2": -2.1, "asymmetry": 0.42, "Vzz_axis": "at 37° to its shortest bond (to O)", "contact_hyperfine_field_T": null}}}, "ground_state": {"method": "r²SCAN", "program": "dft", "energy_above_hull_meV_per_atom": 0, "magnetic_order": "ferromagnetic"}, "notes_on_the_results": {"notes": ["At Ru the calculation gives a contact hyperfine field of −42.9 T, counted as positive along the crystal's net spin moment.", "By Löwdin's projections, Ru's d orbitals hold 6.06 electrons, and dxy + dx²−y² − (dxz + dyz)/2 − dz² is −0.04, with z along the axis of Vzz. These counts move charge from anions to cations, so they compare only between sites with like neighbours, and to about 0.03 electron. A positive imbalance makes Vzz more positive, but uneven p orbitals, which aren't counted, often outweigh it.", "The remaining notes are on the crystal's structure and ground state.", "Without a U, the gap in r²SCAN of a compound with moments on an open d shell can be several times too narrow.", "The ground state leaves out spin–orbit coupling, which is strong on Ru, and can change or remove the moments, and with them the order and any gap."]}, "run_times": {"this_property": ["r²SCAN single point with electric field gradients (20 atoms, 192 k-points, spin-polarised): 34 s on 16 vCPUs (AMD EPYC).", "r²SCAN single point (20 atoms, 192 k-points, spin-polarised): 44 s on 16 vCPUs (AMD EPYC).", "Together these used 21 vCPU-minutes."]}}